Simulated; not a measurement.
{"formula": "Zn3In2O6", "space_group": "R3m", "property": "Pockels effect", "method": {"name": "r²SCAN perturbation theory for χ⁽²⁾, the Raman tensors, the Born charges and the vibrations at Γ, in a clamped cell at 0 K and at low optical frequency", "program": "The DFT code, with our own scripts for combining those by Veithen, Gonze and Ghosez's formula", "known_error": "In our tests on three crystals whose gaps in r²SCAN are under 1.5 eV, CdSe's r was 0.9 times the measured one, GaAs's 1.4 times, and CuCl's had the wrong sign."}, "notes": ["r is in Voigt's notation, with x along a and z along c. Symmetry gives the entries that aren't listed, and all change sign in the inverted crystal.", "Each largest value is over all polarisations of the light and directions of the field. The field's sense, which isn't given, is the one that makes r positive, and its parts' signs follow that.", "A field E changes the refractive index n by −n³rE/2.", "r²SCAN can make the gap of an oxide of Zn far too narrow and the electrons' response too large, as in our tests it made ZnO's d₃₃ three times what Zu et al. (arXiv:2304.14532) measured.", "The remaining notes are on the crystal's structure and ground state.", "The gap of an oxide of Zn, Cd, In or tetravalent Sn in r²SCAN is often half the real one."], "caution": "The crystal's structure or ground state is in some doubt; see the notes after the results.", "structure": {"cell": {"a": 3.409, "c": 41.712}, "sites": [["Zn", "3a", 0, 0, 0], ["Zn", "3a", 0, 0, 0.1312], ["Zn", "3a", 0, 0, 0.5239], ["In", "3a", 0, 0, 0.2619], ["In", "3a", 0, 0, 0.3992], ["O", "3a", 0, 0, 0.0673], ["O", "3a", 0, 0, 0.1784], ["O", "3a", 0, 0, 0.3471], ["O", "3a", 0, 0, 0.452], ["O", "3a", 0, 0, 0.571], ["O", "3a", 0, 0, 0.9536]], "relaxed_in": "r²SCAN", "starting_structure": "a calculated one from the Alexandria database"}, "values": {"largest_r_pm_per_V": 7.04, "largest_n3r_pm_per_V": 65.1, "largest_n3r_over_the_permittivity_along_the_field_pm_per_V": 3.5, "of_the_largest_r": {"light_polarised": "along c", "field": "along c", "electrons_part_pm_per_V": 2.47, "ions_part_pm_per_V": 4.58, "clamped_permittivity_along_the_field": 18.6, "vibrations_that_give_most": [{"frequency_cm-1": 201, "part_pm_per_V": 2.29, "kinetic_energy": "57% on O, 27% on Zn and 17% on In"}, {"frequency_cm-1": 102, "part_pm_per_V": 2.23, "kinetic_energy": "54% on In, 34% on O and 12% on Zn"}]}, "r_pm_per_V": {"r33": 7.04, "r13": 2.66, "r51": -0.65, "r22": 0.08}, "electrons_parts_pm_per_V": {"r33": 2.47, "r13": -0.62, "r51": -0.64, "r22": 0.41}, "ions_parts_pm_per_V": {"r33": 4.58, "r13": 3.29, "r51": -0.01, "r22": -0.34}, "refractive_indices_for_light_polarised": {"across c": 2.117, "along c": 2.099}}, "ground_state": {"method": "r²SCAN", "program": "dft", "energy_above_hull_meV_per_atom": 84, "magnetic_order": "none"}, "notes_on_the_results": {"notes": ["The electrons' response keeps r²SCAN's own gap, which is about 1.1 eV on its k-mesh, though a mesh can miss the band edges. The cell is clamped, as above its acoustic resonances, so the part that a piezoelectric strain adds is left out.", "The product n³r is largest for about the same light and field as r.", "The ratio of n³r to the clamped permittivity along the field is largest for about the same light and field as r.", "The remaining notes are on the crystal's structure and ground state.", "Another structure of this formula, one from the Materials Project in space group P2_1/m, lies 44 meV per atom below the crystal."]}, "run_times": {"this_property": ["r²SCAN DFPT Raman tensors and χ⁽²⁾ with their ground state (11 atoms, 100 k-points, 675-point k-mesh for the density and further k-points of its own for the field's response): 11 min on 16 vCPUs (Intel Xeon).", "r²SCAN DFPT Γ-point phonons, permittivity and Born charges with their ground state (11 atoms, 196 k-points, further k-points of its own for the field's response): 77 s on 16 vCPUs (Intel Xeon).", "Together these used 3.3 vCPU-hours."]}}